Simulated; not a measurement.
{"formula": "Ba4CaCu2O6(CO3)", "space_group": "Amm2", "property": "phonon spectrum", "method": {"name": "harmonic phonons by finite displacements in r²SCAN", "program": "Our DFT code for the forces and phonopy 4.13 for the interpolation, with our own scripts for the force constants and sums", "known_error": "In our tests of r²SCAN, 11 of 136 crystals with a measured structure had an imaginary mode, and in 7 crystals whose lowest mode was at 20i to 73i cm⁻¹, VASP's lay within 9 cm⁻¹ of it."}, "notes": ["The force constants are from frozen waves at 6 distinct wavevectors, on a superlattice that is at least 11 Å across.", "The LO–TO splitting is from Born charges and ε∞ found by perturbation theory in our DFT code with r²SCAN.", "The optical frequencies at Γ are without the shift of the longitudinal modes.", "The zone's boundary is listed only where a wave doubles the cell.", "The dispersion's lines are in the reciprocal axes of the conventional cell, and run from Γ up to the wave that doubles the primitive cell. A point with * is interpolated, which is least sure for the lowest branches, and can make a real mode imaginary. At ζ = 0 the longitudinal modes have their shift for that direction.", "A negative frequency is an imaginary one.", "Wavevectors q are in the reciprocal axes of the conventional cell."], "caution": "Some of these results are doubtful; see the notes after them.", "values": {"has_imaginary_modes": null, "highest_frequency_cm-1": 1470, "optical_frequencies_at_gamma_cm-1": [55, 72, 74, 78, 90, 93, 97, 100, 106, 107, 109, 119, 124, 132, 139, 139, 139, 139, 147, 152, 152, 158, 170, 180, 210, 219, 231, 234, 252, 269, 278, 321, 370, 397, 407, 448, 558, 606, 643, 657, 668, 675, 695, 697, 860, 1069, 1393, 1435], "highest_longitudinal_frequency_at_gamma_cm-1": 1469, "frequencies_at_zone_boundary_cm-1": {"q = (0, 1/2, 1/2)": [-3, 53, 67, 78, 78, 80, 86, 88, 92, 94, 94, 103, 112, 118, 120, 122, 131, 133, 139, 141, 147, 156, 160, 182, 187, 202, 224, 231, 232, 238, 248, 249, 282, 285, 311, 354, 388, 422, 439, 567, 615, 645, 655, 664, 685, 696, 723, 862, 1069, 1408, 1427], "q = (1/2, 0, 0)": [23, 37, 61, 62, 64, 81, 87, 87, 94, 99, 102, 102, 104, 112, 116, 120, 128, 139, 141, 141, 143, 153, 165, 172, 179, 184, 184, 210, 212, 219, 244, 251, 264, 275, 321, 397, 407, 418, 446, 558, 606, 645, 668, 671, 675, 694, 715, 860, 1069, 1392, 1470], "q = (0, 0, 1)": [29, 45, 56, 72, 73, 75, 75, 83, 93, 95, 100, 110, 111, 113, 123, 134, 134, 141, 144, 146, 151, 152, 158, 177, 181, 183, 220, 221, 264, 275, 275, 287, 296, 297, 308, 328, 395, 407, 427, 583, 609, 654, 654, 666, 674, 684, 696, 860, 1069, 1404, 1421], "q = (1/2, 1/2, 1/2)": [42, 61, 77, 81, 83, 83, 90, 90, 93, 94, 98, 100, 106, 110, 111, 112, 135, 141, 142, 149, 157, 160, 179, 185, 189, 201, 207, 214, 230, 230, 253, 270, 273, 290, 301, 365, 388, 420, 434, 567, 613, 639, 659, 664, 683, 696, 733, 862, 1069, 1405, 1434], "q = (1/2, 0, 1)": [47, 52, 52, 70, 75, 82, 82, 90, 93, 101, 103, 106, 109, 118, 123, 131, 132, 138, 139, 148, 151, 162, 165, 185, 198, 212, 220, 224, 240, 242, 262, 270, 304, 307, 322, 329, 395, 406, 427, 582, 609, 637, 666, 666, 674, 696, 697, 860, 1069, 1402, 1424]}, "dispersion_cm-1": {"(ζ, 0, 0)": {"ζ = 0": [0, 0, 0, 58, 72, 74, 78, 90, 93, 97, 100, 106, 107, 109, 119, 124, 135, 139, 139, 139, 147, 152, 152, 158, 165, 179, 191, 209, 219, 231, 234, 252, 277, 278, 321, 397, 407, 420, 448, 558, 606, 643, 667, 675, 686, 697, 697, 860, 1069, 1393, 1469], "ζ = 1/4*": [16, 23, 52, 60, 68, 70, 81, 88, 94, 98, 102, 105, 106, 110, 119, 127, 134, 139, 140, 141, 141, 153, 153, 161, 175, 187, 193, 197, 219, 222, 240, 258, 267, 277, 321, 397, 407, 419, 447, 558, 606, 644, 668, 675, 677, 694, 709, 860, 1069, 1393, 1470], "ζ = 1/2": [23, 37, 61, 62, 64, 81, 87, 87, 94, 99, 102, 102, 104, 112, 116, 120, 128, 139, 141, 141, 143, 153, 165, 172, 179, 184, 184, 210, 212, 219, 244, 251, 264, 275, 321, 397, 407, 418, 446, 558, 606, 645, 668, 671, 675, 694, 715, 860, 1069, 1392, 1470]}, "(0, ζ, 0)": {"ζ = 0": [0, 0, 0, 55, 72, 74, 78, 93, 97, 98, 101, 106, 109, 112, 124, 125, 132, 139, 139, 139, 143, 147, 152, 155, 170, 180, 190, 209, 219, 231, 246, 252, 269, 278, 359, 370, 397, 411, 448, 558, 606, 643, 657, 667, 695, 697, 714, 863, 1069, 1393, 1435], "ζ = 1/2*": [25, 44, 51, 63, 76, 82, 87, 93, 93, 94, 96, 100, 112, 121, 123, 127, 130, 134, 142, 145, 147, 160, 165, 172, 177, 187, 221, 223, 232, 253, 263, 264, 275, 284, 313, 355, 396, 417, 434, 572, 610, 644, 655, 667, 686, 695, 722, 862, 1069, 1399, 1427], "ζ = 1": [29, 45, 56, 72, 73, 75, 75, 83, 93, 95, 100, 110, 111, 113, 123, 134, 134, 141, 144, 146, 151, 152, 158, 177, 181, 183, 220, 221, 264, 275, 275, 287, 296, 297, 308, 328, 395, 407, 427, 583, 609, 654, 654, 666, 674, 684, 696, 860, 1069, 1404, 1421]}, "(0, 0, ζ)": {"ζ = 0": [0, 0, 0, 55, 72, 74, 78, 90, 93, 100, 106, 106, 107, 119, 120, 124, 132, 139, 139, 139, 139, 149, 152, 158, 170, 180, 184, 209, 219, 231, 234, 253, 269, 321, 329, 370, 404, 407, 448, 560, 641, 644, 657, 668, 675, 695, 697, 860, 1069, 1418, 1435], "ζ = 1/2*": [25, 48, 50, 61, 76, 79, 85, 86, 90, 94, 102, 111, 114, 116, 125, 125, 131, 136, 139, 139, 145, 148, 153, 167, 187, 189, 204, 224, 244, 248, 251, 253, 276, 305, 316, 354, 400, 405, 440, 565, 625, 655, 656, 665, 674, 693, 696, 861, 1069, 1413, 1427], "ζ = 1": [29, 45, 56, 72, 73, 75, 75, 83, 93, 95, 100, 110, 111, 113, 123, 134, 134, 141, 144, 146, 151, 152, 158, 177, 181, 183, 220, 221, 264, 275, 275, 287, 296, 297, 308, 328, 395, 407, 427, 583, 609, 654, 654, 666, 674, 684, 696, 860, 1069, 1404, 1421]}}, "density_of_states": {"bin_width_cm-1": 100, "percent_of_modes": [20, 31, 16, 6, 4, 2, 12, 2, 2, 0, 2, 0, 0, 0, 4], "percent_imaginary": "<0.1"}, "mean_frequency_cm-1": null, "zero_point_energy_meV_per_atom": null, "vibrational_entropy_J_per_K_mol_atoms": null, "isochoric_heat_capacity_J_per_K_mol_atoms": null}, "structure": {"cell": {"a": 8.188, "b": 8.032, "c": 8.271}, "sites": [["Ba", "8f", 0.2333, 0.2479, 0], ["Ca", "2a", 0, 0, 0.254], ["Cu", "2a", 0, 0, 0.7512], ["Cu", "2b", 0.5, 0, 0.2672], ["C", "2b", 0.5, 0, 0.7776], ["O", "2a", 0, 0, 0.5295], ["O", "2a", 0, 0, 0.9748], ["O", "2b", 0.5, 0, 0.9342], ["O", "4c", 0.2812, 0, 0.2641], ["O", "4c", 0.3624, 0, 0.702], ["O", "4d", 0, 0.2253, 0.7513]], "relaxed_in": "r²SCAN", "starting_structure": "a calculated one from the Materials Project"}, "ground_state": {"method": "r²SCAN", "program": "our DFT code", "energy_above_hull_meV_per_atom": 0, "magnetic_order": "none"}, "notes_on_the_results": {"notes": ["It isn't settled whether any mode is imaginary. The lowest calculated mode is 3i cm⁻¹ at q = (0, 1/2, 1/2). That mode's stiffness is within the calculation's noise of zero. It has 64% of its kinetic energy on O and 29% on Ba. O moves furthest.", "The sums over the modes don't count as values, since they need every mode to be real, which is in doubt. With every imaginary mode taken as a real one of the same size, the sums over the zone give a mean frequency of 331 cm⁻¹, a zero-point energy of 61.6 meV per atom, and at 298 K an entropy of 27.0 and a heat capacity of 19.8 J/(K·mol of atoms). The lowest gap in the spectrum runs from 448 to 558 cm⁻¹.", "The remaining notes are on the crystal's structure and ground state.", "At its size, the gap in r²SCAN is typically 20 to 40% too narrow, by our tests, and can be under half the real one."]}, "run_times": {"this_property": ["Our DFT code, r²SCAN single point, 140 runs: from 14 s (17 atoms, 256 k-points) to 3.3 min (34 atoms, 128 k-points) on 16 vCPUs, summing to 3.2 h.", "Our DFT code, r²SCAN DFPT permittivity and Born charges with their ground state (17 atoms, 150 k-points, further k-points of its own for the field's response): 1.7 min on 16 vCPUs (Intel Xeon).", "phonopy, phonon spectrum and thermal properties from given force constants (17 atoms): 6 s on 4 vCPUs (Intel Xeon).", "phonopy, phonon density of states from given force constants (17 atoms): 2 s on 4 vCPUs (Intel Xeon).", "phonopy, phonon dispersion from given force constants (17 atoms): 1 s on 4 vCPUs (Intel Xeon).", "Together these used 52 vCPU-hours."]}}